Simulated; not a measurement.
{"formula": "Sr3SiO", "space_group": "Pnma", "property": "spin–orbit splittings at the band edges", "method": {"name": "r²SCAN with spin–orbit coupling", "program": "dft", "known_error": "In our tests on 11 semiconductors with no atom heavier than tellurium, r²SCAN's split-off energies were typically 5% under the measured ones (in Carrier and Wei, arXiv:cond-mat/0403409), while its gaps are usually too narrow, and its spin splittings have had only one test against measurement (Sakano et al., arXiv:1205.3005)."}, "notes": ["The bands, and so the gap, were made self-consistent with spin–orbit coupling, with no atom moved.", "The crystal has an inversion, which with time reversal keeps every level twofold, so no band's spins are split."], "caution": "The crystal's structure or ground state is in some doubt; see the notes after the results.", "values": {"r²SCAN_gap_without_the_coupling_eV": 0.5, "r²SCAN_gap_with_the_coupling_eV": 0.5, "valence_top_at": "Γ", "conduction_bottom_at": "Γ", "valence_spin_splitting_meV": 0, "valence_spin_splitting_coefficient_α_eV_Å": 0, "conduction_spin_splitting_meV": 0, "conduction_spin_splitting_coefficient_α_eV_Å": 0}, "measured": ["Measured: band gap 0.84 eV (powder, diffuse reflectance).", "Measured: optical gap 0.84 eV (from a Tauc plot for a direct gap, at room temperature, by diffuse reflectance, on a pressed powder)."], "structure": {"cell": {"a": 7.099, "b": 10.044, "c": 7.103}, "sites": [["Sr", "4c", 0.0069, 0.25, 0.0559], ["Sr", "8d", 0.2235, 0.0289, 0.7233], ["Si", "4c", 0.4811, 0.25, -0.004], ["O", "4a", 0, 0, 0]], "relaxed_in": "r²SCAN+rVV10", "starting_structure": "a measured one from the Crystallography Open Database"}, "ground_state": {"method": "r²SCAN+rVV10", "program": "dft", "energy_above_hull_meV_per_atom": 0, "magnetic_order": "none"}, "notes_on_the_results": {"notes": ["Without the coupling, the valence edge at Γ has three levels within 44 meV. With it, the second pair of levels there lies 19 meV lower than the first, and the third 51 meV lower. The closest fit to one threefold level has a split-off energy of 24 meV. That doesn't count as a value, since unrelated levels can fit so small an energy by chance.", "Without the coupling, the conduction edge isn't a threefold level that lies clear of the other bands, so it gets no split-off energy.", "The remaining notes are on the crystal's structure and ground state.", "In r²SCAN+rVV10, a gap as narrow as this crystal's is often half the real one, or less."]}, "run_times": {"this_property": ["r²SCAN single point, 2 runs (20 atoms): 18 s (24 k-points) and 39 s (72 k-points) on 4 vCPUs.", "r²SCAN single point with band energies (20 atoms, 54 k-points, bands at 74 k-points): 26 s on 16 vCPUs (AMD EPYC).", "r²SCAN single point with band energies (20 atoms, 54 k-points, bands at 5 k-points): 11 s on 4 vCPUs (AMD EPYC).", "r²SCAN+SOC single point with band energies (20 atoms, 36 k-points, with a search for the band edges): 9.5 min on 16 vCPUs (Intel Xeon).", "Together these used 2.7 vCPU-hours."]}}